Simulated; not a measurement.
{"formula": "Ta5Si3", "space_group": "I4/mcm", "property": "dilute substitutional solute", "of": {"solute": "P"}, "method": {"name": "r²SCAN supercell, relaxed in a fixed cell and corrected for its strain", "program": "dft", "known_error": "In pure non-magnetic metals, plain r²SCAN missed 22 measured heats of solution by 0.13 eV on average and up to 0.5, 32 changes of volume by 0.6 Å³ and up to 3.8, with transition metals' the worst, and 18 bindings with a vacancy by 0.07 eV and up to 0.2, and all three heats at saturation were 0.3 to 0.7 eV too high; no compound was checked."}, "notes": ["One atom of P took the place of one of Si or Ta in a supercell of 80 atoms that repeats every 11.9 Å, and the atoms were relaxed in the fixed cell. Each of four unlike sites was calculated.", "No site between the atoms was calculated. Each relaxation kept its starting symmetry, so a lower form with less would have been missed. Zero-point motion and the entropy of vibrations are left out.", "An element's sites are numbered in the order in which the structure lists them.", "The values leave out spin–orbit coupling."], "caution": "The crystal's structure or ground state is in some doubt; see the notes after the results.", "values": {"replaces": "Si", "site": ["Si", "8h", 0.3704, 0.8704, 0], "heat_of_solution_from_its_element_eV": -1.74, "chemical_potential_of_the_replaced_atom_for_that_heat_from_its_element_eV": -1.54, "heat_of_solution_at_saturation_eV": 0.33, "change_of_volume_Å3_per_solute_atom": -1.9}, "structure": {"cell": {"a": 6.528, "c": 11.855}, "sites": [["Ta", "4c", 0, 0, 0], ["Ta", "16l", 0.1651, 0.6651, 0.1499], ["Si", "4a", 0, 0, 0.25], ["Si", "8h", 0.3704, 0.8704, 0]], "relaxed_in": "r²SCAN", "starting_structure": "a measured one from the Crystallography Open Database"}, "ground_state": {"method": "r²SCAN", "program": "dft", "energy_above_hull_meV_per_atom": 0, "magnetic_order": "none"}, "notes_on_the_results": {"notes": ["Its heat of solution on Si2 is −1.74 eV, counted from black P (space group Cmce; measured enthalpies usually start from red P or else from white P, which lies higher), so dissolving it gives off heat. That is for the growth of the host that favours the solute most, with a chemical potential, counted from the element at 0 K, of −1.54 eV for Si, in equilibrium with solid Ta₂Si from the Materials Project. It would be −1.41 eV on Si1, 1.32 eV on Ta2 and 3.29 eV on Ta1, in the growth that favours each. So those differences aren't site preferences. In a growth in which the host is poorest in Si, the P prefers the site of Si2 to that of Ta2 by 3.85 eV. In a growth in which the host is poorest in Ta, the P prefers the site of Si2 to that of Ta2 by 1.74 eV. At saturation the heat on Si2 is 0.33 eV, with chemical potentials, counted from the elements at 0 K, of −1.66 eV for P and −1.13 eV for Si, in equilibrium with solid TaP from the Materials Project and solid Ta₂P from the Materials Project. The higher that is, the less dissolves.", "Relaxing moves the nearest atoms: 1 Si by 0.03 Å outwards; 8 Ta by 0.02 Å inwards on average. By the cell's stress and the host's bulk modulus, each atom of P would shrink the crystal by 1.9 Å³, or 12% of a mean atom's volume. No moment was put on the solute.", "The remaining notes are on the crystal's structure and ground state.", "Learned potentials relaxed some other structures of this formula and put them higher, and DFT didn't calculate them, so one may still be lower."]}, "run_times": {"this_property": ["Choice of a supercell: 4 s on 16 vCPUs (AMD EPYC).", "r²SCAN single point, 11 runs: from 13 s (16 atoms, 540 k-points) to 5.8 min (80 atoms, 108 k-points) on 16 vCPUs (AMD EPYC), summing to 24 min.", "r²SCAN relaxation in a fixed cell, 8 runs (80 atoms, 3×3×3 k-mesh): from 34 s (5 steps) to 4.5 min (9 steps) on 16 vCPUs (AMD EPYC), summing to 14 min.", "Together these used 10 vCPU-hours.", "Its runs, timed or not, include those on the perfect crystal, but not any shared ones behind its elements' energies and its competing phases."]}}